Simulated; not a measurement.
{"formula": "HfPd5Zn4", "space_group": "P4/mmm", "property": "electric field gradients and quadrupole couplings", "method": {"name": "r²SCAN", "program": "our DFT code", "known_error": "In our tests on 74 crystals, 83 quadrupole couplings of various elements lay typically 10% from the measured ones, and within 25% four times in five, though small ones can be far off."}, "notes": ["The gradients are for atoms at rest. Vzz is the tensor's principal value of largest size. A coupling is the size of eQVzz/h, for the isotope's tabulated quadrupole moment Q (Stone, IAEA, INDC(NDS)-0833, 2021). A site's number counts its element's sites in the structure's order.", "Spin–orbit coupling is left out, which can move the gradients at and beside Hf. In our tests it moved some heavy elements' by next to nothing, and Bi's in Bi₂Se₃ by over half."], "caution": "Some of these results are doubtful; see the notes after them.", "structure": {"cell": {"a": 3.046, "c": 15.85}, "sites": [["Hf", "1a", 0, 0, 0], ["Pd", "1d", 0.5, 0.5, 0.5], ["Pd", "2h", 0.5, 0.5, 0.1186], ["Pd", "2h", 0.5, 0.5, 0.3112], ["Zn", "2g", 0, 0, 0.2158], ["Zn", "2g", 0, 0, 0.4054]], "relaxed_in": "r²SCAN", "starting_structure": "a calculated one from the Alexandria database"}, "values": {"sites": {"Hf": {"Vzz_1e21_V_per_m2": -9.72, "asymmetry": 0.0, "isotope": "177Hf", "quadrupole_coupling_size_MHz": 792, "highest_NQR_line_MHz": 170}, "Pd1": {"Vzz_1e21_V_per_m2": -0.72, "asymmetry": 0.0, "isotope": "105Pd", "quadrupole_coupling_size_MHz": 11.4, "highest_NQR_line_MHz": 3.43}, "Pd2": {"Vzz_1e21_V_per_m2": -2.62, "asymmetry": 0.0, "isotope": "105Pd", "quadrupole_coupling_size_MHz": 41.8, "highest_NQR_line_MHz": 12.5}, "Pd3": {"Vzz_1e21_V_per_m2": -0.95, "asymmetry": 0.0, "isotope": "105Pd", "quadrupole_coupling_size_MHz": 15.2, "highest_NQR_line_MHz": 4.56}, "Zn1": {"Vzz_1e21_V_per_m2": 0.13, "asymmetry": 0.0, "Vzz_axis": "along c", "isotope": "67Zn", "quadrupole_coupling_size_MHz": 0.377, "highest_NQR_line_MHz": 0.113}, "Zn2": {"Vzz_1e21_V_per_m2": 0.66, "asymmetry": 0.0, "Vzz_axis": "along c", "isotope": "67Zn", "quadrupole_coupling_size_MHz": 1.94, "highest_NQR_line_MHz": 0.581}}}, "ground_state": {"method": "r²SCAN", "program": "our DFT code", "energy_above_hull_meV_per_atom": 39, "magnetic_order": "none"}, "notes_on_the_results": {"notes": ["At Zn1, a coarser mesh of k-points changes the gradient by 9%.", "The gradient at Pd1, Pd2 and Pd3 is what is left of large parts that cancel. In our repeats of gradients over 0.3 × 10²¹ V/m² that passed our other checks, our DFT code's and VASP's sizes differed by over a quarter at 3 of 36 sites of Pd and 12 of 55 of Pt.", "At Hf, Pd1, Pd2 and Pd3, a coarser mesh of k-points may change the gradient by up to a quarter, or by 0.04 × 10²¹ V/m² where it is small."]}, "run_times": {"this_property": ["Our DFT code, r²SCAN single point with electric field gradients, 2 runs (10 atoms): 16 s (1,350 k-points) and 23 s (2,700 k-points) on 16 vCPUs (AMD EPYC)."]}}